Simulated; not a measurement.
{"formula": "YbS", "space_group": "Fm-3m", "property": "stiffness", "units": {"bulk modulus": "GPa", "isotropic shear modulus": "GPa", "isotropic Young's modulus": "GPa", "elastic constant C₁₁": "GPa", "elastic constant C₁₂": "GPa", "elastic constant C₁₃": "GPa", "elastic constant C₃₃": "GPa", "elastic constant C₄₄": "GPa", "elastic constant C₆₆": "GPa"}, "notes": ["The starting structure is a measured one from the Crystallography Open Database, with 2 atoms in the primitive cell.", "A method without structure_from relaxed the crystal itself. Its time sums all of its runs on this crystal, with any search of magnetic orders. A method with structure_from starts from that ground state, whose runs its time leaves out, and so does one with relaxed_again_from, which then relaxes the crystal by its own method. Runs on elements and free atoms, which many crystals share, are mostly left out too. Machines differ, so like runs' times can differ severalfold. K-points are counted before symmetry."], "calculated": {"learned potentials": [{"method": "PET-OMat, Reuss's bound at 300 K, on a structure that the potential relaxed and DFT didn't", "program": "the learned potential PET-OMat", "relaxed_again_from": "r²SCAN", "calculation": "quasi-harmonic phonons in a learned potential", "values": {"bulk modulus": 99.0}, "details": {"bulk modulus": "and 106.7 at 0 K without vibrations"}, "vCPU_hours": 0.036, "longest_run": "The learned potential PET-OMat, relaxation, and quasi-harmonic phonons in supercells (2-atom unit cell): 25 s on 4 vCPUs (AMD EPYC)"}], "the local density approximation": [{"method": "LDA", "program": "our DFT code", "structure_from": "LDA", "calculation": "small strains", "values": {"bulk modulus": 80.4, "isotropic shear modulus": 62.6, "isotropic Young's modulus": 149, "isotropic Poisson's ratio": 0.191, "elastic constant C₁₁": 221, "elastic constant C₁₂": 10.3, "elastic constant C₁₃": 10.3, "elastic constant C₃₃": 221, "elastic constant C₄₄": 43.6, "elastic constant C₆₆": 43.6}, "vCPU_hours": 0.089, "longest_run": "Our DFT code, LDA relaxation in a fixed cell for the elastic constants (2 atoms, 21×21×21 k-mesh, 1 step): 15 s on 16 vCPUs (Intel Xeon)"}], "GGAs": [{"method": "AM05", "program": "VASP 6.6.1", "structure_from": "AM05", "calculation": "small strains", "values": {"bulk modulus": 68.6, "isotropic shear modulus": 56.4, "isotropic Young's modulus": 133, "isotropic Poisson's ratio": 0.177, "elastic constant C₁₁": 188, "elastic constant C₁₂": 8.9, "elastic constant C₁₃": 8.9, "elastic constant C₃₃": 188, "elastic constant C₄₄": 41.0, "elastic constant C₆₆": 41.0}}, {"method": "BLYP", "program": "our DFT code", "structure_from": "BLYP", "calculation": "small strains", "values": {"bulk modulus": 53.2, "isotropic shear modulus": 43.9, "isotropic Young's modulus": 103, "isotropic Poisson's ratio": 0.176, "elastic constant C₁₁": 131, "elastic constant C₁₂": 14.5, "elastic constant C₁₃": 14.5, "elastic constant C₃₃": 131, "elastic constant C₄₄": 36.4, "elastic constant C₆₆": 36.4}, "vCPU_hours": 0.044, "longest_run": "Our DFT code, BLYP relaxation in a fixed cell for the elastic constants (2 atoms, 20×20×20 k-mesh, 1 step): 5 s on 16 vCPUs (Intel Xeon)"}, {"method": "PBE", "program": "our DFT code", "structure_from": "PBE", "calculation": "small strains", "values": {"bulk modulus": 61.4, "isotropic shear modulus": 50.1, "isotropic Young's modulus": 118, "isotropic Poisson's ratio": 0.179, "elastic constant C₁₁": 161, "elastic constant C₁₂": 11.6, "elastic constant C₁₃": 11.6, "elastic constant C₃₃": 161, "elastic constant C₄₄": 38.2, "elastic constant C₆₆": 38.2}, "vCPU_hours": 0.089, "longest_run": "Our DFT code, PBE relaxation in a fixed cell for the elastic constants (2 atoms, 21×21×21 k-mesh, 1 step): 12 s on 16 vCPUs (Intel Xeon)"}, {"method": "PBEsol", "program": "our DFT code", "structure_from": "PBEsol", "calculation": "small strains", "values": {"bulk modulus": 71.8, "isotropic shear modulus": 57.4, "isotropic Young's modulus": 136, "isotropic Poisson's ratio": 0.185, "elastic constant C₁₁": 196, "elastic constant C₁₂": 10.0, "elastic constant C₁₃": 10.0, "elastic constant C₃₃": 196, "elastic constant C₄₄": 41.2, "elastic constant C₆₆": 41.2}, "vCPU_hours": 0.12, "longest_run": "Our DFT code, PBEsol relaxation in a fixed cell for the elastic constants (2 atoms, 21×21×21 k-mesh, 1 step): 22 s on 16 vCPUs (Intel Xeon)"}, {"method": "PBEsol, Reuss's bound at 300 K, on the crystal relaxed again in that", "program": "Our DFT code; the learned potential PET-OMat", "relaxed_again_from": "r²SCAN", "calculation": "quasi-harmonic phonons", "notes": ["Learned potentials only chose its wavevectors and screened its stability."], "values": {"bulk modulus": 68.2}, "details": {"bulk modulus": "and 71.9 at 0 K without vibrations"}, "vCPU_hours": 0.42, "longest_run": "Our DFT code, PBEsol single point (8 atoms, 180 k-points): 33 s on 4 vCPUs (Intel Xeon)"}, {"method": "revPBE", "program": "our DFT code", "structure_from": "revPBE", "calculation": "small strains", "values": {"bulk modulus": 54.7, "isotropic shear modulus": 46.2, "isotropic Young's modulus": 108, "isotropic Poisson's ratio": 0.17, "elastic constant C₁₁": 142, "elastic constant C₁₂": 11.4, "elastic constant C₁₃": 11.4, "elastic constant C₃₃": 142, "elastic constant C₄₄": 36.7, "elastic constant C₆₆": 36.7}, "vCPU_hours": 0.049, "longest_run": "Our DFT code, revPBE relaxation in a fixed cell for the elastic constants (2 atoms, 21×21×21 k-mesh, 1 step): 6 s on 16 vCPUs (Intel Xeon)"}, {"method": "RPBE", "program": "our DFT code", "structure_from": "RPBE", "calculation": "small strains", "values": {"bulk modulus": 52.5, "isotropic shear modulus": 44.8, "isotropic Young's modulus": 105, "isotropic Poisson's ratio": 0.168, "elastic constant C₁₁": 135, "elastic constant C₁₂": 11.3, "elastic constant C₁₃": 11.3, "elastic constant C₃₃": 135, "elastic constant C₄₄": 36.1, "elastic constant C₆₆": 36.1}, "vCPU_hours": 0.067, "longest_run": "Our DFT code, RPBE relaxation in a fixed cell for the elastic constants (2 atoms, 20×20×20 k-mesh, 1 step): 8 s on 16 vCPUs (Intel Xeon)"}], "GGAs with dispersion forces": [{"method": "BEEF-vdW", "program": "VASP 6.6.1", "structure_from": "BEEF-vdW", "calculation": "small strains", "values": {"bulk modulus": 52.7, "isotropic shear modulus": 45.8, "isotropic Young's modulus": 106, "isotropic Poisson's ratio": 0.164, "elastic constant C₁₁": 139, "elastic constant C₁₂": 9.5, "elastic constant C₁₃": 9.5, "elastic constant C₃₃": 139, "elastic constant C₄₄": 36.1, "elastic constant C₆₆": 36.1}}, {"method": "optB86b-vdW", "program": "VASP 6.6.1", "structure_from": "optB86b-vdW", "calculation": "small strains", "values": {"bulk modulus": 68.8, "isotropic shear modulus": 54.6, "isotropic Young's modulus": 130, "isotropic Poisson's ratio": 0.186, "elastic constant C₁₁": 187, "elastic constant C₁₂": 9.8, "elastic constant C₁₃": 9.8, "elastic constant C₃₃": 187, "elastic constant C₄₄": 39.1, "elastic constant C₆₆": 39.1}}, {"method": "optB88-vdW", "program": "VASP 6.6.1", "structure_from": "optB88-vdW", "calculation": "small strains", "values": {"bulk modulus": 45.6, "isotropic shear modulus": 52.2, "isotropic Young's modulus": 113, "isotropic Poisson's ratio": 0.0857, "elastic constant C₁₁": 155, "elastic constant C₁₂": -9.1, "elastic constant C₁₃": -9.1, "elastic constant C₃₃": 155, "elastic constant C₄₄": 38.3, "elastic constant C₆₆": 38.3}}, {"method": "PBE+D3", "program": "our DFT code", "structure_from": "PBE+D3", "calculation": "small strains", "values": {"bulk modulus": 68.9, "isotropic shear modulus": 56.1, "isotropic Young's modulus": 132, "isotropic Poisson's ratio": 0.18, "elastic constant C₁₁": 193, "elastic constant C₁₂": 7.0, "elastic constant C₁₃": 7.0, "elastic constant C₃₃": 193, "elastic constant C₄₄": 39.5, "elastic constant C₆₆": 39.5}, "vCPU_hours": 0.062, "longest_run": "Our DFT code, PBE+D3 relaxation in a fixed cell for the elastic constants (2 atoms, 21×21×21 k-mesh, 1 step): 9 s on 16 vCPUs (Intel Xeon)"}, {"method": "rev-vdW-DF2", "program": "VASP 6.6.1", "structure_from": "rev-vdW-DF2", "calculation": "small strains", "values": {"bulk modulus": 69.3, "isotropic shear modulus": 54.1, "isotropic Young's modulus": 129, "isotropic Poisson's ratio": 0.19, "elastic constant C₁₁": 186, "elastic constant C₁₂": 11.3, "elastic constant C₁₃": 11.3, "elastic constant C₃₃": 186, "elastic constant C₄₄": 39.0, "elastic constant C₆₆": 39.0}}, {"method": "revPBE+D3", "program": "our DFT code", "structure_from": "revPBE+D3", "calculation": "small strains", "values": {"bulk modulus": 68.8, "isotropic shear modulus": 57.6, "isotropic Young's modulus": 135, "isotropic Poisson's ratio": 0.173, "elastic constant C₁₁": 203, "elastic constant C₁₂": 1.9, "elastic constant C₁₃": 1.9, "elastic constant C₃₃": 203, "elastic constant C₄₄": 39.0, "elastic constant C₆₆": 39.0}, "vCPU_hours": 0.044, "longest_run": "Our DFT code, revPBE+D3 relaxation in a fixed cell for the elastic constants (2 atoms, 21×21×21 k-mesh, 1 step): 6 s on 16 vCPUs (Intel Xeon)"}, {"method": "rVV10", "program": "VASP 6.6.1", "structure_from": "rVV10", "calculation": "small strains", "values": {"bulk modulus": 65.6, "isotropic shear modulus": 50.4, "isotropic Young's modulus": 120, "isotropic Poisson's ratio": 0.194, "elastic constant C₁₁": 169, "elastic constant C₁₂": 13.9, "elastic constant C₁₃": 13.9, "elastic constant C₃₃": 169, "elastic constant C₄₄": 37.6, "elastic constant C₆₆": 37.6}}, {"method": "vdW-DF-cx", "program": "VASP 6.6.1", "structure_from": "vdW-DF-cx", "calculation": "small strains", "values": {"bulk modulus": 70.4, "isotropic shear modulus": 56.5, "isotropic Young's modulus": 134, "isotropic Poisson's ratio": 0.183, "elastic constant C₁₁": 195, "elastic constant C₁₂": 8.1, "elastic constant C₁₃": 8.1, "elastic constant C₃₃": 195, "elastic constant C₄₄": 39.8, "elastic constant C₆₆": 39.8}}, {"method": "vdW-DF2", "program": "VASP 6.6.1", "structure_from": "vdW-DF2", "calculation": "small strains", "values": {"bulk modulus": 53.8, "isotropic shear modulus": 43.6, "isotropic Young's modulus": 103, "isotropic Poisson's ratio": 0.181, "elastic constant C₁₁": 134, "elastic constant C₁₂": 13.6, "elastic constant C₁₃": 13.6, "elastic constant C₃₃": 134, "elastic constant C₄₄": 35.0, "elastic constant C₆₆": 35.0}}, {"method": "vdW-DF3-opt2", "program": "VASP 6.6.1", "structure_from": "vdW-DF3-opt2", "calculation": "small strains", "values": {"bulk modulus": 69.5, "isotropic shear modulus": 55.0, "isotropic Young's modulus": 131, "isotropic Poisson's ratio": 0.187, "elastic constant C₁₁": 189, "elastic constant C₁₂": 9.9, "elastic constant C₁₃": 9.9, "elastic constant C₃₃": 189, "elastic constant C₄₄": 39.3, "elastic constant C₆₆": 39.3}}], "meta-GGAs": [{"method": "LAK", "program": "VASP 6.6.1", "structure_from": "LAK", "calculation": "small strains", "values": {"bulk modulus": 68.2, "isotropic shear modulus": 53.0, "isotropic Young's modulus": 126, "isotropic Poisson's ratio": 0.191, "elastic constant C₁₁": 169, "elastic constant C₁₂": 17.9, "elastic constant C₁₃": 17.9, "elastic constant C₃₃": 169, "elastic constant C₄₄": 41.8, "elastic constant C₆₆": 41.8}}, {"method": "MS2", "program": "VASP 6.6.1", "structure_from": "MS2", "calculation": "small strains", "values": {"bulk modulus": 75.6, "isotropic shear modulus": 57.8, "isotropic Young's modulus": 138, "isotropic Poisson's ratio": 0.195, "elastic constant C₁₁": 199, "elastic constant C₁₂": 13.7, "elastic constant C₁₃": 13.7, "elastic constant C₃₃": 199, "elastic constant C₄₄": 41.7, "elastic constant C₆₆": 41.7}}, {"method": "OFR2", "program": "VASP 6.6.1", "structure_from": "OFR2", "calculation": "small strains", "values": {"bulk modulus": 72.2, "isotropic shear modulus": 57.6, "isotropic Young's modulus": 136, "isotropic Poisson's ratio": 0.185, "elastic constant C₁₁": 193, "elastic constant C₁₂": 11.9, "elastic constant C₁₃": 11.9, "elastic constant C₃₃": 193, "elastic constant C₄₄": 42.2, "elastic constant C₆₆": 42.2}}, {"method": "revTPSS", "program": "VASP 6.6.1", "structure_from": "revTPSS", "calculation": "small strains", "values": {"bulk modulus": 73.0, "isotropic shear modulus": 56.3, "isotropic Young's modulus": 134, "isotropic Poisson's ratio": 0.193, "elastic constant C₁₁": 198, "elastic constant C₁₂": 10.6, "elastic constant C₁₃": 10.6, "elastic constant C₃₃": 198, "elastic constant C₄₄": 39.5, "elastic constant C₆₆": 39.5}}, {"method": "r²SCAN", "program": "our DFT code", "structure_from": "r²SCAN", "calculation": "small strains", "values": {"bulk modulus": 67.7, "isotropic shear modulus": 55.5, "isotropic Young's modulus": 131, "isotropic Poisson's ratio": 0.178, "elastic constant C₁₁": 179, "elastic constant C₁₂": 12.1, "elastic constant C₁₃": 12.1, "elastic constant C₃₃": 179, "elastic constant C₄₄": 42.0, "elastic constant C₆₆": 42.0}, "vCPU_hours": 0.23, "longest_run": "Our DFT code, r²SCAN relaxation in a fixed cell for the elastic constants (2 atoms, 21×21×21 k-mesh, 1 step): 40 s on 16 vCPUs (Intel Xeon)"}, {"method": "r²SCAN", "program": "VASP 6.6.1", "structure_from": "r²SCAN", "calculation": "small strains", "values": {"bulk modulus": 69.8, "isotropic shear modulus": 56.0, "isotropic Young's modulus": 133, "isotropic Poisson's ratio": 0.184, "elastic constant C₁₁": 182, "elastic constant C₁₂": 13.6, "elastic constant C₁₃": 13.6, "elastic constant C₃₃": 182, "elastic constant C₄₄": 42.3, "elastic constant C₆₆": 42.3}}, {"method": "r²SCAN+D3", "program": "our DFT code", "structure_from": "r²SCAN+D3", "calculation": "small strains", "values": {"bulk modulus": 71.3, "isotropic shear modulus": 58.4, "isotropic Young's modulus": 138, "isotropic Poisson's ratio": 0.178, "elastic constant C₁₁": 193, "elastic constant C₁₂": 10.2, "elastic constant C₁₃": 10.2, "elastic constant C₃₃": 193, "elastic constant C₄₄": 42.8, "elastic constant C₆₆": 42.8}, "vCPU_hours": 0.28, "longest_run": "Our DFT code, r²SCAN+D3 relaxation in a fixed cell for the elastic constants (2 atoms, 21×21×21 k-mesh, 1 step): 34 s on 16 vCPUs (Intel Xeon)"}, {"method": "r²SCAN+D4", "program": "our DFT code", "structure_from": "r²SCAN+D4", "calculation": "small strains", "values": {"bulk modulus": 69.9, "isotropic shear modulus": 57.2, "isotropic Young's modulus": 135, "isotropic Poisson's ratio": 0.178, "elastic constant C₁₁": 187, "elastic constant C₁₂": 11.1, "elastic constant C₁₃": 11.1, "elastic constant C₃₃": 187, "elastic constant C₄₄": 42.6, "elastic constant C₆₆": 42.6}, "vCPU_hours": 0.11, "longest_run": "Our DFT code, r²SCAN+D4 relaxation in a fixed cell for the elastic constants (2 atoms, 21×21×21 k-mesh, 1 step): 12 s on 16 vCPUs (Intel Xeon)"}, {"method": "r²SCAN+rVV10", "program": "our DFT code", "structure_from": "r²SCAN+rVV10", "calculation": "small strains", "values": {"bulk modulus": 71.6, "isotropic shear modulus": 58.0, "isotropic Young's modulus": 137, "isotropic Poisson's ratio": 0.181, "elastic constant C₁₁": 193, "elastic constant C₁₂": 10.9, "elastic constant C₁₃": 10.9, "elastic constant C₃₃": 193, "elastic constant C₄₄": 42.5, "elastic constant C₆₆": 42.5}, "vCPU_hours": 0.2, "longest_run": "Our DFT code, r²SCAN+rVV10 relaxation in a fixed cell for the elastic constants (2 atoms, 21×21×21 k-mesh, 1 step): 32 s on 16 vCPUs (Intel Xeon)"}, {"method": "r²SCAN, Reuss's bound at 300 K", "program": "Our DFT code; the learned potential PET-OMat", "structure_from": "r²SCAN", "calculation": "quasi-harmonic phonons", "notes": ["Learned potentials only chose its wavevectors and screened its stability."], "values": {"bulk modulus": 64.8}, "details": {"bulk modulus": "and 68.1 at 0 K without vibrations"}, "vCPU_hours": 1.3, "longest_run": "Our DFT code, r²SCAN single point (8 atoms, 180 k-points): 1.8 min on 4 vCPUs (Intel Xeon)"}, {"method": "SCAN", "program": "VASP 6.6.1", "structure_from": "SCAN", "calculation": "small strains", "values": {"bulk modulus": 73.4, "isotropic shear modulus": 55.7, "isotropic Young's modulus": 133, "isotropic Poisson's ratio": 0.197, "elastic constant C₁₁": 191, "elastic constant C₁₂": 14.7, "elastic constant C₁₃": 14.7, "elastic constant C₃₃": 191, "elastic constant C₄₄": 40.6, "elastic constant C₆₆": 40.6}}], "hybrid functionals": [{"method": "B3LYP", "program": "our DFT code", "structure_from": "B3LYP", "calculation": "small strains in a hybrid", "caution": "Some of these results are doubtful; see the notes after them.", "values": {"bulk modulus": 54.5, "isotropic shear modulus": 42.2, "isotropic Young's modulus": 101, "isotropic Poisson's ratio": 0.192, "elastic constant C₁₁": 126, "elastic constant C₁₂": 18.8, "elastic constant C₁₃": 18.8, "elastic constant C₃₃": 126, "elastic constant C₄₄": 35.9, "elastic constant C₆₆": 35.9}, "vCPU_hours": 0.62, "longest_run": "Our DFT code, B3LYP relaxation in a fixed cell for the elastic constants (2 atoms, 1,024 k-points, 1 step): 77 s on 16 vCPUs (AMD EPYC)", "notes_on_the_results": {"notes": ["Our DFT code strained the relaxed crystal in B3LYP. Its stresses aren't corrected for its coarse k-mesh, since r²SCAN may not hold this insulator's state."]}}, {"method": "HSE06", "program": "our DFT code", "structure_from": "HSE06", "calculation": "small strains in HSE06", "notes": ["Our DFT code strained the relaxed crystal in HSE06. Its stresses aren't corrected for its coarse k-mesh, since r²SCAN may not hold this insulator's state."], "values": {"bulk modulus": 57.8, "isotropic shear modulus": 44.8, "isotropic Young's modulus": 107, "isotropic Poisson's ratio": 0.192, "elastic constant C₁₁": 140, "elastic constant C₁₂": 16.5, "elastic constant C₁₃": 16.5, "elastic constant C₃₃": 140, "elastic constant C₄₄": 36.0, "elastic constant C₆₆": 36.0}, "vCPU_hours": 1.8, "longest_run": "Our DFT code, HSE06 relaxation in a fixed cell for the elastic constants (2 atoms, 1,024 k-points, 1 step): 3.8 min on 16 vCPUs (Intel Xeon)"}, {"method": "HSE06+D3", "program": "our DFT code", "structure_from": "HSE06+D3", "calculation": "small strains in HSE06", "notes": ["Our DFT code strained the relaxed crystal in HSE06+D3. Its stresses aren't corrected for its coarse k-mesh, since r²SCAN may not hold this insulator's state."], "values": {"bulk modulus": 64.6, "isotropic shear modulus": 51.1, "isotropic Young's modulus": 121, "isotropic Poisson's ratio": 0.187, "elastic constant C₁₁": 173, "elastic constant C₁₂": 10.3, "elastic constant C₁₃": 10.3, "elastic constant C₃₃": 173, "elastic constant C₄₄": 37.0, "elastic constant C₆₆": 37.0}, "vCPU_hours": 0.98, "longest_run": "Our DFT code, HSE06+D3 relaxation in a fixed cell for the elastic constants (2 atoms, 1,024 k-points, 1 step): 2.0 min on 16 vCPUs (Intel Xeon)"}, {"method": "HSEsol", "program": "our DFT code", "structure_from": "HSEsol", "calculation": "small strains in a hybrid", "caution": "Some of these results are doubtful; see the notes after them.", "values": {"bulk modulus": 62.2, "isotropic shear modulus": 48.4, "isotropic Young's modulus": 115, "isotropic Poisson's ratio": 0.191, "elastic constant C₁₁": 157, "elastic constant C₁₂": 15.0, "elastic constant C₁₃": 15.0, "elastic constant C₃₃": 157, "elastic constant C₄₄": 37.4, "elastic constant C₆₆": 37.4}, "vCPU_hours": 0.4, "longest_run": "Our DFT code, HSEsol relaxation in a fixed cell for the elastic constants (2 atoms, 1,024 k-points, 1 step): 38 s on 16 vCPUs (AMD EPYC)", "notes_on_the_results": {"notes": ["Our DFT code strained the relaxed crystal in HSEsol. Its stresses aren't corrected for its coarse k-mesh, since r²SCAN may not hold this insulator's state."]}}, {"method": "PBE0", "program": "our DFT code", "structure_from": "PBE0", "calculation": "small strains in a hybrid", "notes": ["Our DFT code strained the relaxed crystal in PBE0. Its stresses aren't corrected for its coarse k-mesh, since r²SCAN may not hold this insulator's state."], "values": {"bulk modulus": 58.5, "isotropic shear modulus": 45.0, "isotropic Young's modulus": 107, "isotropic Poisson's ratio": 0.194, "elastic constant C₁₁": 142, "elastic constant C₁₂": 16.9, "elastic constant C₁₃": 16.9, "elastic constant C₃₃": 142, "elastic constant C₄₄": 36.1, "elastic constant C₆₆": 36.1}, "vCPU_hours": 0.46, "longest_run": "Our DFT code, PBE0 relaxation in a fixed cell for the elastic constants (2 atoms, 1,024 k-points, 1 step): 43 s on 16 vCPUs (AMD EPYC)"}, {"method": "r²SCAN0", "program": "our DFT code", "structure_from": "r²SCAN0", "calculation": "small strains in a hybrid", "caution": "Some of these results are doubtful; see the notes after them.", "values": {"bulk modulus": 62.2, "isotropic shear modulus": 47.8, "isotropic Young's modulus": 114, "isotropic Poisson's ratio": 0.194, "elastic constant C₁₁": 152, "elastic constant C₁₂": 17.2, "elastic constant C₁₃": 17.2, "elastic constant C₃₃": 152, "elastic constant C₄₄": 37.8, "elastic constant C₆₆": 37.8}, "vCPU_hours": 1.4, "longest_run": "Our DFT code, r²SCAN0 relaxation in a fixed cell for the elastic constants (2 atoms, 1,024 k-points, 1 step): 2.3 min on 16 vCPUs (AMD EPYC)", "notes_on_the_results": {"notes": ["Our DFT code strained the relaxed crystal in r²SCAN0. Its stresses aren't corrected for its coarse k-mesh, since r²SCAN may not hold this insulator's state."]}}, {"method": "r²SCANh", "program": "our DFT code", "structure_from": "r²SCANh", "calculation": "small strains in a hybrid", "notes": ["Our DFT code strained the relaxed crystal in r²SCANh. Its stresses are corrected for a coarse k-mesh by runs of r²SCAN.", "With unscreened exchange a metal's shear constants may be further off."], "caution": "Some of these results are doubtful; see the notes after them.", "values": {"bulk modulus": 60.7, "isotropic shear modulus": 50.9, "isotropic Young's modulus": 119, "isotropic Poisson's ratio": 0.173, "elastic constant C₁₁": 158, "elastic constant C₁₂": 12.1, "elastic constant C₁₃": 12.1, "elastic constant C₃₃": 158, "elastic constant C₄₄": 39.8, "elastic constant C₆₆": 39.8}, "vCPU_hours": 2.0, "longest_run": "Our DFT code, r²SCANh relaxation in a fixed cell for the elastic constants (2 atoms, 1,024 k-points, 1 step): 2.5 min on 16 vCPUs (AMD EPYC)", "notes_on_the_results": {"notes": ["r²SCAN has next to no gap there, so that correction is rough.", "With 1,331 k-points on the coarse mesh in place of 1,024, the bulk and shear moduli are 61.0 and 50.9 GPa, and single strains' stiffnesses move by up to 1%."]}}], "the RPA": [{"method": "RPA", "program": "our DFT code", "structure_from": "r²SCAN", "calculation": "the RPA on the bulk modulus", "uncertainty_of_the_calculation": {"bulk modulus": 2.9}, "values": {"bulk modulus": 66.6}, "vCPU_hours": 25, "longest_run": "Our DFT code, RPA@r²SCAN total energy at reduced cutoffs with its ground state (2 atoms, 6×6×6 k-mesh, 119 empty bands, 200 eV response cutoff): 12 min on 16 vCPUs (Intel Xeon)"}]}, "without_a_value": [{"methods": ["AFQMC on the volume, on r²SCAN in our DFT code"], "why": "Our set-up doesn't run it: AFQMC isn't set up for Yb, for want of an atomic dataset with which its Hartree–Fock and RPA parts are known to be sound."}, {"methods": ["quasi-harmonic phonons in a learned potential (potential: PET-MAD), on r²SCAN in our DFT code"]}, {"methods": ["quasi-harmonic phonons in a learned potential (potential: PET-OMAD), on r²SCAN in our DFT code"]}]}